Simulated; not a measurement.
{"formula": "TaFe4Ru", "space_group": "F-43m", "property": "relaxed structure and formation energy", "method": {"name": "r²SCAN", "program": "dft", "known_error": "On magnetic metals in our tests, it missed measured formation enthalpies by 0.08 eV per atom and volumes by 2% on average. Its competing phases and elements may have used any of our builds. Put on one zero, their energies agreed within 0.13 meV per atom in nine of ten, but about one magnetic run in fifty ended in another state."}, "notes": ["A learned potential took the relaxation's first steps, and DFT finished it. No distortion of lower symmetry was looked for, except any that an order of spins or orbitals brings, so the crystal may be unstable against one.", "The values with spin–orbit coupling rest on a further run, with no atom moved and the spins started along c. All the others leave it out.", "The hull is built from a list of measured and predicted phases of these elements, in the same method. Most of those were relaxed by a learned potential and then loosely by DFT, which in a few left the potential's cell as it was.", "In our tests the cohesive energies of 22 transition metals missed by 0.4 eV per atom on average, and a compound carries its elements' errors in proportion.", "The states at the Fermi level are averaged over about 0.1 eV.", "The formation energy is relative to bcc Ta, ferromagnetic bcc Fe and hcp Ru.", "Our list of phases has no other structure of this formula, so none was compared.", "r²SCAN puts the magnetic metals Cr, Fe and Co too low in energy beside many of their compounds, so one that has been made can seem unstable, most of all where that element is among its competing phases. In our tests, the formation energies of CoSb, Co₂P, Zr₂Co, HfCo₂, FeGe, FeSi and Cr₃Si lay about 0.1 to 0.2 eV per atom above measured ones, but those of Pt's alloys with Cr or Fe (CrPt₃, FePt, FePt₃ and Fe₃Pt) lay about as far below.", "The magnetic orders were compared without spin–orbit coupling, which is strong on Ru, and can change which is lowest.", "r²SCAN can give a metal moments that are too large, or that the real one lacks, and can choose the wrong order."], "values": {"formation_energy_eV_per_atom": -0.063, "energy_above_hull_meV_per_atom": 80, "cohesive_energy_eV_per_atom": 5.55, "band_gap_eV": 0.0, "states_at_fermi_level_per_eV_per_atom": 0.77, "unenhanced_sommerfeld_coefficient_mJ_per_K2_per_mol_of_atoms": 1.81, "density_g_per_cm3": 10.72, "volume_Å3_per_atom": 13.05, "magnetic_order": "ferromagnetic", "kind_of_order_is_decided_in_this_method": true, "net_moment_μB_per_formula_unit": 11.0, "formation_energy_with_spin_orbit_eV_per_atom": -0.065, "band_gap_with_spin_orbit_eV": 0.0, "states_at_fermi_level_with_spin_orbit_per_eV_per_atom": 0.78, "dimensions_of_bonding": 3, "is_polar": false, "nearest_neighbours_Å": {"Fe–Fe": 2.4, "Fe–Ru": 2.81, "Ta–Fe": 2.82}, "neighbours": {"Ta": "12 Fe at 2.82 Å and 4 Ru at 2.94 Å", "Fe": "6 Fe at 2.40 Å, 3 Ru at 2.81 Å and 3 Ta at 2.82 Å [icosahedron]", "Ru": "12 Fe at 2.81 Å and 4 Ta at 2.94 Å"}, "lowest_mixture_of_other_formulas": [{"formula": "Fe", "share_of_atoms": 0.667}, {"formula": "TaRu", "space_group": "P2/m", "share_of_atoms": 0.333, "formation_energy_eV_per_atom": -0.429, "structure_is_from": "our own calculations"}], "energy_above_that_mixture_meV_per_atom": 80}, "structure": {"cell": {"a": 6.791}, "sites": [["Ta", "4a", 0, 0, 0], ["Fe", "16e", 0.6248, 0.6248, 0.6248], ["Ru", "4c", 0.25, 0.25, 0.25]], "relaxed_in": "r²SCAN", "before_relaxation": {"source": "a calculated one from the Alexandria database", "space_group": "F-43m", "cell": {"a": 6.711}, "sites": [["Ta", "4a", 0, 0, 0], ["Fe", "16e", 0.6249, 0.6249, 0.6249], ["Ru", "4c", 0.25, 0.25, 0.25]]}}, "run_times": {"relaxation_and_ground_state": ["The learned potential PET-OMat, first guess at the structure, which DFT may not use (6 atoms): 11 s on 4 vCPUs (AMD EPYC).", "r²SCAN single point, 2 runs (6 atoms, spin-polarised): 10 s (5×5×5 k-mesh) and 22 s (8×8×8 k-mesh, light settings) on 4 vCPUs (AMD EPYC).", "r²SCAN relaxation (6 atoms, 8×8×8 k-mesh, spin-polarised, 7 steps): 32 s on 4 vCPUs (AMD EPYC).", "r²SCAN relaxation, 3 runs (12 atoms, 256 k-points, spin-polarised, 7 steps): 25 to 31 s each on 16 vCPUs (AMD EPYC), summing to 83 s.", "r²SCAN single point, 10 runs: from 6 s (6 atoms, 8×8×8 k-mesh, light settings) to 46 s (12 atoms, 256 k-points, spin-polarised, light settings) on 4 vCPUs (AMD EPYC), summing to 4.0 min.", "r²SCAN single point, 4 runs (12 atoms, spin-polarised): from 12 s (256 k-points, light settings) to 22 s (576 k-points) on 16 vCPUs (AMD EPYC), summing to 76 s.", "r²SCAN single point with band energies (6 atoms, 10×10×10 k-mesh, bands at 108 k-points, spin-polarised): 29 s on 4 vCPUs (AMD EPYC).", "r²SCAN single point with density of states (6 atoms, 6×6×6 k-mesh, 12×12×12 k-mesh for the density of states, spin-polarised): 14 s on 4 vCPUs (AMD EPYC).", "r²SCAN+SOC single point with density of states (6 atoms, 6×6×6 k-mesh, 12×12×12 k-mesh for the density of states): 22 s on 16 vCPUs (AMD EPYC).", "Together these used 72 vCPU-minutes."]}}